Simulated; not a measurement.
{"material": "amorphous SiO₂/largely crystalline HfO₂ with an oxide layer of 50% B and 50% Sc", "family": "dipole layers between amorphous silica and largely crystalline hafnia", "design": {"dopant": "B", "codopant": "Sc", "share": 50}, "added_cations_1e14_per_cm2": {"B": 3.63, "Sc": 3.63}, "method": "Learned potentials made this structure. NEP89 quenched the two films, and PET-MAD relaxed them, and then, with every mass set to 25 u, melted the middle of the stack at 5000 K, held it at 3200 K for 4.5 ps, cooled it to 1400 K in 9 ps and then to 100 K, and relaxed it. r²SCAN at 500 eV (PAW, Γ point, dipole correction) then relaxed it for up to 12 steps, towards 0.12 eV/Å. Atoms tagged 0 stayed where the potentials put them, and those tagged 2 moved as one body. The undoped stacks' and crystalline oxides' values were calculated beforehand in the DFT code, with the same PAW files. A threshold shift is the vacuum step of a blank, which is the same stack with a layer of HfO₂, less this stack's.", "check_against_measurements": "This method missed its check: for six elements, differences between mean shifts were 0.32 V off, where 0.25 was allowed and predicting no change gives 0.44. That supports a large change's direction, and not its size. The other quantities are unchecked. No measured shift was compared for B. Measured with Sc alone, in other stacks: −0.05 V for a whole film of its oxide, with fixed charge taken out (Adachi et al., ECS Transactions 11(4), 157, 2007).", "limits": "There is no silicon channel, gate metal or fixed charge, and the layer was put at the interface by hand. The potentials have no explicit long-range electrostatics. PET-MAD's energies favour large dipoles more than r²SCAN's do, so it probably exaggerates differences between layers. The slab's free faces can set its gap. The melt's height is fixed by an assumed volume for each oxide, which the added thickness mostly repeats.", "note": "This is one small glass. Its step scatters from glass to glass by 0.6 to 1.2 V, depending on the layer, so only the mean of many is a prediction. A state's shares are as the DFT code divides it among the atoms, and another division would give other shares.", "zero_of_the_shifts": "The blank only adds HfO₂ to HfO₂, which should shift nothing, yet its vacuum step lies 0.26 ± 0.05 V from that of the stack with no layer, for an unknown cause. So the zero of these shifts is unsure by about that much, and those from the blank were mostly more negative than the measured ones. This layer's mean shift is negative from the blank and positive from the stack with no layer, so the calculation doesn't show which way it moves a threshold.", "threshold_shift_of_all_cells_V": {"mean": -0.208, "standard_error": 0.075, "cells": 126, "mean_from_the_stack_with_no_layer": 0.061}, "r2SCAN": {"vacuum_step_hafnia_less_silica_eV": -0.897, "slab_gap_eV": 4.228, "highest_filled_state_shares": {"O": 0.94, "Si": 0.0, "Hf": 0.05, "B": 0.01, "Sc": 0.0}, "lowest_empty_state_shares": {"O": 0.24, "Si": 0.01, "Hf": 0.14, "B": 0.03, "Sc": 0.58}, "threshold_shift_V": -1.489, "largest_force_left_eV_per_angstrom": 0.111, "dopants": {"B": {"effective_coordination_number": 2.96, "oxygen_bond_angstrom": 1.382, "share_of_its_oxygens_on_Si": 0.17, "share_of_its_oxygens_on_Hf": 0.75}, "Sc": {"effective_coordination_number": 5.03, "oxygen_bond_angstrom": 2.079, "share_of_its_oxygens_on_Si": 0.15, "share_of_its_oxygens_on_Hf": 0.9}}, "Si_O_Si_bridges": 43, "oxygens_on_one_Si": 10, "O_O_bonds": 0}, "structure_from_the_learned_potentials": {"cell_angstrom": [10.5, 10.5, 29.0], "elements": "O Si Si Si O O O Si O O O Si Si O Si O Si Si Si O Si O O Si O O O Si Si O O O O O Si O O Si O O Si O O O O Si O O Si O O O O Si O Si O O O Si Si O O Si O O O O O O O O Hf O O Hf O O O O Hf O O Hf Hf O Hf O O O Hf O Hf O O O O O Hf O Hf O O O Hf O O Hf O O Hf Hf O O Hf O O O O Hf Hf O O O O Hf O Hf O O Hf O O O Hf O O O Hf O Hf O O Hf O O B Sc O Sc O O B B O O O Sc O Sc O O O B", "tags": "11100011111001000110111001011001110001011000001100101011000001110010000121212211121221122211111221212111221211112122221122111122221211222222112111111111111111111111", "positions_angstrom": [[5.476, 3.631, 12.42], [5.75, 7.853, 13.662], [6.412, 7.4, 9.326], [1.159, 3.825, 6.133], [6.919, 7.622, 6.149], [6.469, 1.469, 6.37], [10.159, 4.259, 10.135], [9.125, 3.713, 11.266], [1.36, 1.112, 14.021], [1.417, 3.447, 18.114], [4.149, 5.048, 19.018], [8.874, 3.632, 6.459], [10.361, 4.846, 8.634], [2.284, 6.582, 15.7], [3.841, 4.795, 5.937], [1.033, 4.197, 7.72], [7.846, 0.888, 7.048], [8.239, 1.057, 10.133], [5.939, 9.766, 11.21], [4.77, 3.497, 5.538], [7.736, 6.468, 11.942], [9.812, 0.705, 10.305], [4.178, 7.454, 13.552], [8.081, 8.376, 7.033], [1.217, 0.791, 8.37], [8.284, 4.938, 11.986], [1.856, 8.238, 7.551], [3.319, 9.839, 10.372], [0.539, 10.468, 9.57], [8.982, 2.022, 6.752], [10.392, 9.069, 9.002], [6.563, 6.521, 13.098], [5.657, 8.562, 10.147], [8.79, 7.656, 12.329], [2.26, 1.358, 7.267], [3.602, 4.779, 7.536], [3.718, 9.927, 8.76], [9.958, 3.513, 14.145], [2.317, 4.683, 5.345], [8.135, 2.622, 10.577], [4.029, 3.46, 11.747], [7.567, 8.204, 8.592], [1.594, 2.268, 6.118], [10.159, 4.002, 5.507], [4.715, 6.122, 5.615], [6.066, 3.047, 6.421], [6.081, 8.391, 15.136], [7.27, 0.154, 11.06], [0.318, 7.854, 8.026], [0.245, 6.421, 8.8], [1.799, 10.381, 10.592], [8.157, 9.908, 6.492], [3.291, 2.064, 12.326], [4.162, 3.597, 8.478], [9.848, 3.088, 12.565], [2.954, 8.394, 12.9], [7.372, 3.883, 5.897], [3.384, 2.216, 8.079], [7.768, 0.681, 8.633], [3.17, 9.232, 7.384], [5.41, 7.195, 6.625], [4.078, 3.649, 10.096], [7.101, 6.488, 10.458], [2.912, 1.115, 13.604], [5.585, 6.609, 8.14], [2.811, 0.039, 6.491], [4.584, 0.141, 11.034], [9.612, 7.793, 6.905], [8.996, 4.578, 7.781], [4.389, 8.449, 6.693], [5.712, 3.369, 7.993], [3.156, 9.947, 13.445], [4.231, 0.003, 23.227], [6.626, 2.471, 15.009], [5.703, 0.004, 21.842], [7.858, 10.486, 19.425], [2.938, 8.76, 23.599], [8.223, 7.002, 21.647], [6.624, 4.436, 17.908], [4.173, 6.8, 17.165], [3.438, 10.355, 19.553], [8.227, 3.503, 21.649], [1.896, 8.731, 20.08], [4.231, 3.503, 23.229], [6.815, 5.256, 22.133], [7.232, 8.681, 19.967], [2.498, 5.4, 13.92], [5.698, 7.004, 21.84], [0.132, 1.753, 23.65], [0.132, 8.754, 23.652], [0.223, 0.345, 15.419], [4.453, 8.62, 19.588], [3.376, 6.98, 19.578], [2.487, 9.989, 17.939], [1.769, 7.34, 13.357], [2.978, 0.004, 21.641], [5.379, 8.752, 23.655], [7.192, 10.473, 17.45], [9.483, 3.503, 23.23], [1.792, 5.32, 20.02], [1.565, 5.258, 22.128], [8.727, 7.683, 14.756], [3.882, 4.244, 14.993], [10.136, 7.42, 19.064], [1.568, 1.755, 22.126], [0.447, 7.006, 21.837], [9.675, 2.143, 15.014], [6.818, 1.753, 22.135], [7.172, 1.773, 19.967], [1.541, 1.636, 19.547], [8.26, 5.076, 16.661], [3.049, 3.387, 19.469], [5.703, 3.504, 21.842], [9.7, 10.242, 18.974], [1.567, 8.756, 22.125], [0.452, 0.005, 21.836], [0.13, 5.255, 23.652], [5.376, 5.255, 23.655], [3.056, 4.681, 12.226], [4.992, 4.904, 17.015], [9.481, 7.004, 23.229], [8.229, 10.497, 21.649], [0.44, 8.988, 16.389], [9.107, 5.075, 18.794], [8.68, 4.416, 14.657], [0.725, 9.104, 18.442], [2.976, 3.506, 21.645], [9.486, 0.001, 23.228], [8.189, 5.256, 23.603], [8.192, 1.756, 23.604], [7.886, 1.64, 16.164], [2.936, 5.26, 23.599], [7.742, 7.169, 17.469], [6.987, 5.413, 20.128], [6.816, 8.754, 22.132], [2.971, 7.013, 21.643], [0.45, 3.506, 21.837], [2.939, 1.756, 23.598], [4.228, 7.006, 23.228], [5.38, 1.753, 23.655], [7.643, 8.745, 16.219], [8.535, 3.052, 17.351], [8.189, 8.753, 23.605], [8.224, 6.912, 19.502], [3.668, 1.776, 14.922], [4.078, 3.063, 16.951], [3.838, 2.946, 15.604], [7.728, 3.663, 19.415], [10.149, 5.94, 16.506], [0.484, 5.568, 18.397], [8.724, 10.371, 15.496], [6.428, 5.331, 15.605], [1.122, 2.067, 18.247], [9.236, 8.232, 13.543], [2.017, 7.133, 17.971], [4.151, 1.76, 19.558], [6.072, 9.085, 12.668], [0.352, 7.405, 15.239], [0.67, 1.284, 17.211], [6.605, 4.153, 13.952], [0.837, 4.397, 14.27], [3.177, 8.454, 11.279], [10.285, 9.041, 13.729], [2.857, 6.888, 16.877]]}, "structure_after_r2SCAN": {"cell_angstrom": [10.5, 10.5, 29.0], "elements": "O Si Si Si O O O Si O O O Si Si O Si O Si Si Si O Si O O Si O O O Si Si O O O O O Si O O Si O O Si O O O O Si O O Si O O O O Si O Si O O O Si Si O O Si O O O O O O O O Hf O O Hf O O O O Hf O O Hf Hf O Hf O O O Hf O Hf O O O O O Hf O Hf O O O Hf O O Hf O O Hf Hf O O Hf O O O O Hf Hf O O O O Hf O Hf O O Hf O O O Hf O O O Hf O Hf O O Hf O O B Sc O Sc O O B B O O O Sc O Sc O O O B", "tags": "11100011111001000110111001011001110001011000001100101011000001110010000121212211121221122211111221212111221211112122221122111122221211222222112111111111111111111111", "positions_angstrom": [[5.448, 3.546, 12.335], [5.703, 7.786, 13.576], [6.419, 7.379, 9.31], [1.159, 3.825, 6.133], [6.919, 7.622, 6.149], [6.469, 1.469, 6.37], [10.16, 4.245, 10.12], [9.099, 3.668, 11.2], [1.286, 1.041, 13.826], [1.364, 3.35, 17.868], [4.138, 4.96, 18.808], [8.874, 3.632, 6.459], [10.361, 4.846, 8.634], [2.247, 6.541, 15.503], [3.841, 4.795, 5.937], [1.033, 4.197, 7.72], [7.846, 0.888, 7.048], [8.237, 1.032, 10.127], [5.949, 9.744, 11.211], [4.77, 3.497, 5.538], [7.696, 6.392, 11.84], [9.813, 0.707, 10.302], [4.137, 7.385, 13.423], [8.081, 8.376, 7.033], [1.217, 0.791, 8.37], [8.243, 4.865, 11.936], [1.856, 8.238, 7.551], [3.318, 9.819, 10.355], [0.542, 10.466, 9.572], [8.982, 2.022, 6.752], [10.392, 9.069, 9.002], [6.513, 6.478, 12.967], [5.686, 8.518, 10.172], [8.761, 7.58, 12.149], [2.26, 1.358, 7.267], [3.602, 4.779, 7.536], [3.718, 9.927, 8.76], [9.935, 3.402, 14.033], [2.317, 4.683, 5.345], [8.097, 2.608, 10.5], [3.998, 3.391, 11.693], [7.567, 8.204, 8.592], [1.594, 2.268, 6.118], [10.159, 4.002, 5.507], [4.715, 6.122, 5.615], [6.066, 3.047, 6.421], [6.014, 8.255, 15.073], [7.279, 0.133, 11.064], [0.318, 7.854, 8.026], [0.245, 6.421, 8.8], [1.802, 10.368, 10.591], [8.157, 9.908, 6.492], [3.256, 1.999, 12.238], [4.162, 3.597, 8.478], [9.826, 2.991, 12.458], [2.904, 8.303, 12.776], [7.372, 3.883, 5.897], [3.384, 2.216, 8.079], [7.768, 0.681, 8.633], [3.17, 9.232, 7.384], [5.41, 7.195, 6.625], [4.071, 3.632, 10.07], [7.094, 6.366, 10.35], [2.849, 1.025, 13.488], [5.585, 6.609, 8.14], [2.811, 0.039, 6.491], [4.587, 0.103, 11.028], [9.612, 7.793, 6.905], [8.996, 4.578, 7.781], [4.389, 8.449, 6.693], [5.712, 3.369, 7.993], [3.093, 9.855, 13.338], [4.224, -0.103, 22.983], [6.582, 2.385, 14.864], [5.696, -0.102, 21.598], [7.842, 10.38, 19.221], [2.931, 8.654, 23.355], [8.216, 6.896, 21.404], [6.597, 4.325, 17.694], [4.162, 6.708, 16.928], [3.422, 10.234, 19.307], [8.219, 3.397, 21.405], [1.89, 8.643, 19.841], [4.224, 3.397, 22.986], [6.808, 5.15, 21.89], [7.218, 8.57, 19.727], [2.442, 5.297, 13.809], [5.691, 6.898, 21.596], [0.125, 1.647, 23.406], [0.124, 8.648, 23.409], [0.164, 0.243, 15.224], [4.447, 8.514, 19.33], [3.37, 6.878, 19.362], [2.459, 9.892, 17.692], [1.715, 7.24, 13.178], [2.97, -0.102, 21.398], [5.372, 8.646, 23.411], [7.139, 10.367, 17.259], [9.476, 3.397, 22.986], [1.781, 5.219, 19.775], [1.557, 5.152, 21.884], [8.67, 7.628, 14.556], [3.79, 4.136, 14.881], [10.133, 7.311, 18.844], [1.561, 1.649, 21.883], [0.44, 6.901, 21.593], [9.617, 2.034, 14.869], [6.811, 1.647, 21.891], [7.157, 1.666, 19.738], [1.51, 1.553, 19.313], [8.235, 4.99, 16.484], [3.038, 3.265, 19.197], [5.696, 3.398, 21.599], [9.664, 10.125, 18.719], [1.56, 8.65, 21.882], [0.445, -0.101, 21.592], [0.122, 5.149, 23.409], [5.369, 5.149, 23.412], [3.026, 4.622, 12.124], [4.967, 4.813, 16.828], [9.474, 6.898, 22.986], [8.222, 10.391, 21.406], [0.37, 8.881, 16.185], [9.097, 4.974, 18.557], [8.671, 4.325, 14.517], [0.71, 8.997, 18.215], [2.968, 3.4, 21.402], [9.478, -0.105, 22.985], [8.182, 5.15, 23.36], [8.185, 1.65, 23.361], [7.828, 1.53, 16.009], [2.928, 5.154, 23.355], [7.738, 7.052, 17.259], [6.984, 5.314, 19.885], [6.809, 8.648, 21.889], [2.964, 6.907, 21.4], [0.443, 3.4, 21.594], [2.932, 1.651, 23.354], [4.221, 6.9, 22.984], [5.372, 1.647, 23.412], [7.611, 8.659, 16.066], [8.51, 2.931, 17.175], [8.182, 8.647, 23.362], [8.223, 6.811, 19.287], [3.57, 1.671, 14.832], [4.002, 2.978, 16.847], [3.749, 2.846, 15.5], [7.725, 3.55, 19.19], [10.12, 5.866, 16.291], [0.477, 5.473, 18.172], [8.675, 10.273, 15.303], [6.395, 5.252, 15.407], [1.077, 1.974, 18.016], [9.192, 8.173, 13.356], [2.014, 7.054, 17.765], [4.127, 1.638, 19.336], [6.072, 9.071, 12.669], [0.295, 7.317, 15.028], [0.622, 1.179, 16.994], [6.628, 4.058, 13.807], [0.814, 4.266, 14.167], [3.164, 8.389, 11.163], [10.245, 8.977, 13.526], [2.844, 6.823, 16.672]]}, "run_times": ["melt and quench of 2 cells with the learned potential PET-MAD, 64 runs (164 atoms): 2,344 to 6,112 s each on 4 vCPUs (AMD EPYC, Intel Xeon).", "r²SCAN relaxation, 128 runs (164 atoms): 100 to 1,274 s each on 16 vCPUs (AMD EPYC, Intel Xeon).", "HSE06 single point, 4 runs (164 atoms): 484 to 896 s each on 16 vCPUs (AMD EPYC, Intel Xeon)."]}